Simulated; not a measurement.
{"formula": "K3NaCe2S6", "space_group": "C2/m", "property": "orbital make-up of the electronic states", "method": {"name": "r²SCAN+rVV10, with Löwdin's projections of the states", "program": "our DFT code", "known_error": "In our tests on 61 crystals, our DFT code and VASP agreed within 0.05 eV on a centre and 1 point on a share nine times in ten, but another choice of orbitals often changes a share by 10 to 60% of itself, and typically moves a centre by 0.1 eV, or by 0.3 for an early metal's d and 0.7 for a metal's p."}, "notes": ["Our DFT code projects the states on free atoms' orbitals, made orthogonal by Löwdin's method, and our own script averages over energy, so counts and shares are approximate.", "A shell's centre is the mean energy of the middle 80% of its filled states, over all its element's atoms, and its marks are the means around their 10% and 90% points. Its count includes its share of the bonds, so a formally empty shell has one too.", "Energies are from the valence-band top, and states are counted down to −12 eV, or −17 for K 3p, Ce 5d and S 3p. A shell may have gaps between its marks, so its centre is a mean and needn't be a level. Weight in a distant band can pull a mark far out, and the centre too.", "The shares of the highest filled and the lowest empty state are means over any states that are degenerate with them. Those within 0.3 eV can differ, since a flatter band nearby can outweigh that state.", "The rest of the states lies in shells that aren't named, such as most elements' outer s, or in no orbital, as between the atoms. Most metals' empty p shells aren't projected on, so their neighbours' counts and shares take in part of that weight.", "The d shell of Ce is wide enough to take in part of the neighbours' states, so its weight in the filled states can be too high.", "These states are calculated without spin–orbit coupling, which would split Ce 4f.", "The remaining notes are on the crystal's structure and ground state.", "r²SCAN leaves the 4f electron of trivalent Ce at the Fermi level, which can make an insulator a metal. A partly filled 4f shell has several states in r²SCAN, and a calculation can end in one that is up to 0.1 eV per atom above the lowest.", "The gap in r²SCAN+rVV10 is typically 20 to 30% too narrow, by our tests."], "caution": "The crystal's structure or ground state is in some doubt; see the notes after the results.", "values": {"filled_shells": {"K 3p": {"electrons_per_atom": 6.0, "centre_eV": -12.34, "lower_mark_eV": -12.5, "upper_mark_eV": -12.1}, "Ce 5d": {"electrons_per_atom": 2.1, "centre_eV": null, "lower_mark_eV": null, "upper_mark_eV": -0.7}, "Ce 4f": {"electrons_per_atom": 1.0, "centre_eV": -0.34, "lower_mark_eV": -1.1, "upper_mark_eV": -0.1}, "S 3p": {"electrons_per_atom": 4.8, "centre_eV": -0.9, "lower_mark_eV": -1.9, "upper_mark_eV": -0.1}}, "shares_within_0.3_eV_of_the_valence_band_top_percent": {"S 3p": 84, "Ce 4f": 12, "Ce 5d": 1, "the rest": 3}, "shares_within_0.3_eV_of_the_conduction_band_bottom_percent": {"Ce 4f": 97, "S 3p": 2, "Ce 5d": 1, "the rest": 1}, "shares_of_the_highest_filled_state_percent": {"S 3p": 82, "Ce 4f": 16, "the rest": 2}, "shares_of_the_lowest_empty_state_percent": {"Ce 4f": 100}}, "structure": {"cell": {"a": 7.139, "b": 12.357, "c": 7.584, "beta": 108.17}, "sites": [["K", "2a", 0, 0, 0], ["K", "4g", 0, 0.3424, 0], ["Na", "2d", 0, 0.5, 0.5], ["Ce", "4h", 0, 0.1674, 0.5], ["S", "4i", 0.2131, 0, 0.7033], ["S", "8j", 0.2476, 0.3216, 0.7073]], "relaxed_in": "r²SCAN+rVV10", "starting_structure": "a calculated one from the Alexandria database"}, "ground_state": {"method": "r²SCAN+rVV10", "program": "our DFT code", "energy_above_hull_meV_per_atom": 0, "magnetic_order": "none"}, "notes_on_the_results": {"notes": ["Part of Ce 5d lies far down, among the s bands, which pull its lower mark down to −10.6 eV, and can pull its centre too, which comes out at −2.63 eV, so neither is given as a value.", "The highest energy at which K 3p holds most of the states is −12.20 eV, and the next band begins 1.00 eV above that.", "The remaining notes are on the crystal's structure and ground state.", "Its Ce comes out tetravalent, with no moment, which is doubtful in a compound without N, O, F or Cl: in our tests Ce was trivalent in all 30 such compounds that had a gap and a measured structure, though most of their formulas ask for that. So the real crystal, if it exists, may have moments on Ce, and then a narrower gap or none, whatever the method's usual error."]}, "run_times": {"this_property": ["Our DFT code, r²SCAN+rVV10 single point with density of states (12 atoms, 100 k-points, 800-point k-mesh for the density of states): 36 s on 16 vCPUs (Intel Xeon)."]}}